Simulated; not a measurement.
{"formula": "K2NaAlF6", "space_group": "Fm-3m", "property": "Seebeck coefficient against doping and temperature", "of": {"carriers": "holes"}, "method": {"name": "Boltzmann equation at a constant relaxation time, on r²SCAN's bands with spin–orbit coupling", "program": "The DFT code and BoltzTraP2 26.3.1", "known_error": "In our only tests with gaps over 1 eV in r²SCAN, on three oxides and TiCoSb, whose gaps reach 2.2 eV, it fell short of all 14 measured coefficients, typically by a third."}, "notes": ["BoltzTraP2 interpolated the bands from 37 k-points that symmetry leaves distinct, and misses further points near the edges by about 1 meV.", "Each mass is that of one parabolic band with as many holes and the same conductivity or Seebeck coefficient.", "While one sign of carrier conducts, the coefficient depends on how the relaxation time changes with energy, and not on its length. The second set of values has scattering in proportion to the density of states, which in doped crystals missed measurements by more, nearly always falling short, and sometimes had the wrong sign.", "Doping only moves the Fermi level in the static crystal's bands, which is crude at 10²¹ per cm³. Phonon drag and polarons are left out, and whether the crystal can be so doped or so heated isn't calculated.", "The remaining notes are on the crystal's structure and ground state.", "The gap of a halide in r²SCAN is typically 25 to 35% too narrow, by our tests."], "caution": "Some of these results are doubtful; see the notes after them.", "values": {"net_doping_per_cm3": [1e+18, 1e+19, 1e+20, 1e+21], "seebeck_coefficient_microvolt_per_K": {"300 K": [829, 631, 432, 235], "600 K": [876, 678, 480, 281], "900 K": [901, 703, 505, 306]}, "seebeck_coefficient_with_scattering_by_density_of_states_microvolt_per_K": {"300 K": [789, 591, 394, 207], "600 K": [858, 659, 461, 263], "900 K": [892, 694, 495, 297]}, "conductivity_over_relaxation_time_1e18_per_ohm_m_s": {"300 K": [0.005, 0.05, 0.5, 4.9], "600 K": [0.0039, 0.039, 0.39, 3.8], "900 K": [0.003, 0.03, 0.3, 2.9]}, "fermi_level_below_the_valence_band_top_eV": {"300 K": [-0.19, -0.13, -0.07, 0.0], "600 K": [-0.43, -0.31, -0.19, -0.06], "900 K": [-0.68, -0.5, -0.33, -0.14]}, "conductivity_mass_in_electron_masses": {"300 K": [5.7, 5.7, 5.7, 5.8], "600 K": [7.3, 7.3, 7.3, 7.5], "900 K": [9.3, 9.3, 9.4, 9.6]}, "seebeck_mass_in_electron_masses": {"300 K": [13, 13, 13, 13], "600 K": [9.7, 9.7, 9.7, 9.4], "900 K": [7.8, 7.8, 7.8, 7.6]}, "highest_power_factor_over_relaxation_time_1e10_W_per_m_K2_s": {"300 K": 27, "600 K": 30, "900 K": 27}, "doping_at_that_power_factor_per_cm3": {"300 K": 1e+21, "600 K": 1e+21, "900 K": 1e+21}, "seebeck_coefficient_at_that_power_factor_microvolt_per_K": {"300 K": 235, "600 K": 281, "900 K": 306}, "gap_of_these_bands_eV": 8.18}, "structure": {"cell": {"a": 8.084}, "sites": [["K", "8c", 0.25, 0.25, 0.25], ["Na", "4a", 0, 0, 0], ["Al", "4b", 0.5, 0.5, 0.5], ["F", "24e", 0.2758, 0, 0]], "relaxed_in": "r²SCAN", "starting_structure": "a measured one from the Crystallography Open Database"}, "ground_state": {"method": "r²SCAN", "program": "dft", "energy_above_hull_meV_per_atom": 0, "magnetic_order": "none"}, "notes_on_the_results": {"notes": ["The holes are so heavy that they may hop rather than move in bands, which the calculation assumes.", "The bands have a gap of 8.18 eV, against a gap of 8.19 eV without spin–orbit coupling.", "Within 0.3 eV of their top, the valence bands have maxima at Γ (one valley, shared by 2 bands) and at Γ (one valley, 0.03 eV lower).", "The highest power factor is sought among the dopings of 10¹⁷ to 10²¹ per cm³ that give the coefficient the carriers' own sign, and leave the Fermi level within 0.5 eV of the gap. At 300, 600 and 900 K it is still rising at one of those limits."]}, "run_times": {"this_property": ["r²SCAN+SOC single point with band energies, 2 runs (10 atoms, 4×4×4 k-mesh): 10 s (bands at 20 k-points) and 11 s (bands at 7 k-points) on 4 vCPUs (AMD EPYC).", "r²SCAN+SOC single point with band energies (10 atoms, 4×4×4 k-mesh, bands at 38 k-points): 6 s on 16 vCPUs (AMD EPYC).", "BoltzTraP2, band interpolation and Boltzmann transport (10 atoms, 10 bands, 37 irreducible k-points): 9 s on 4 vCPUs (Intel Xeon).", "BoltzTraP2, band interpolation and search for valleys (10 atoms, 10 bands, 37 irreducible k-points): 3 s on 4 vCPUs (Intel Xeon).", "Together these used 3.8 vCPU-minutes."]}}